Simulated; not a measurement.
{"formula": "CaAcPuO6", "space_group": "P-31c", "property": "magnetic ordering temperature, exchange couplings and magnons", "method": {"name": "r²SCAN+U (U = 1 eV on Pu) fit to collinear orders' energies, with a classical Monte Carlo", "program": "The DFT code and UppASD 6.0.2", "known_error": "Our tests had too few crystals with such spins to give its error."}, "notes": ["The couplings are from the energies of collinear orders, with the relaxed crystal held. 10 runs were made, in cells of up to 36 atoms. The k-meshes have 16 to 48 points.", "The Curie–Weiss temperature is much rougher than an ordering temperature, and can have the wrong sign where couplings compete.", "With the same couplings, quantum spins S would have mean-field and Curie–Weiss temperatures (S + 1)/S times as large as these classical ones.", "With a U the couplings and magnons may still be too strong. Classical spins order too low, which can hide that in the temperature.", "The remaining notes are on the crystal's structure and ground state.", "With spin–orbit coupling a gap in r²SCAN+U is usually too narrow, so it needn't be nearer the real one than the gap without.", "r²SCAN+U can choose the wrong magnetic order, or give one to a crystal that really has none."], "caution": "Some of these results are doubtful; see the notes after them.", "values": {"neel_temperature_K": null}, "structure": {"cell": {"a": 5.777, "c": 10.197}, "sites": [["Ca", "2c", "1/3", "2/3", 0.25], ["Ac", "2b", 0, 0, 0], ["Pu", "2d", "2/3", "1/3", 0.25], ["O", "12i", 0.0418, 0.3812, 0.6412]], "relaxed_in": "r²SCAN+U (U = 1 eV on Pu)", "starting_structure": "a calculated one from the Alexandria database"}, "ground_state": {"method": "r²SCAN+U", "program": "dft", "energy_above_hull_meV_per_atom": 34, "magnetic_order": "antiferromagnetic"}, "notes_on_the_results": {"notes": ["Because of the f moments of Pu, none of the figures below is given as a value.", "They are fitted to E = −Σ J e·e over pairs of unit vectors, so a positive J favours parallel spins. There are 3 couplings, out to 8.4 Å, which take in those of longer bonds. The fit misses the energies by 0.00 meV per spin, where those energies span 0.93 meV per spin. The spins are Pu 1.0 μB, as their shares of the net moment when all are parallel. Spin–orbit coupling is left out, and the functional describes the f moments of Pu badly, so what follows may be far from the truth.", "The chief couplings in meV, each with the first atom's number of such neighbours and how their spins lie: Pu–Pu +0.07 (6 at 5.78 Å, parallel), +0.03 (6 at 6.09 Å, opposed), −0.12 (6 at 8.40 Å, opposed).", "All of one atom's couplings add up to: Pu +0.92 meV. In such a sum each counts as positive where it favours this order. In the model, parallel spins lie 0.53 meV per spin above this order, with the structure held.", "In the model this order is stable against every small turn, so no spiral, canting or other order lies lower.", "In a classical Monte Carlo (UppASD) it orders at 2.9 K, against 3.6 K in mean field. The order's stiffness depends on distant couplings, which stand in for all longer ones, so the Monte Carlo's figure is rough. The Curie–Weiss temperature is −0.55 K for these classical spins.", "Magnons, by UppASD's linear spin-wave theory without anisotropy: their band is 2.2 meV wide, and long waves travel at 1.0 km/s in the fastest direction and 0.82 in the slowest. But the long waves depend too much on distant couplings for that to be given as a value.", "The remaining notes are on the crystal's structure and ground state.", "The ground state's moments on plutonium are the spins alone, without the orbital moments that spin–orbit coupling brings. The real moments on plutonium, and their order, may be quite different, or they may vanish."]}, "run_times": {"this_property": ["r²SCAN+U single point, 2 runs (18 atoms, 48 k-points, spin-polarised): 47 to 55 s each on 4 vCPUs (Intel Xeon).", "r²SCAN+U single point, 8 runs (36 atoms, spin-polarised): from 31 s to 59 s (both of those: 16 k-points) on 16 vCPUs, summing to 5.5 min.", "UppASD, classical Heisenberg Monte Carlo temperature scan with the model's ground state and spin waves (2 spins and 18 couplings per cell, supercells of some thousands of spins): 17 s on 16 vCPUs (AMD EPYC).", "Together these used 1.7 vCPU-hours."]}}